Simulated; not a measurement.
{"formula": "LiYP4O12", "space_group": "C2/c", "property": "spin–orbit splittings at the band edges", "method": {"name": "r²SCAN with spin–orbit coupling", "program": "dft", "known_error": "In our tests on 11 semiconductors with no atom heavier than tellurium, r²SCAN's split-off energies were typically 5% under the measured ones (in Carrier and Wei, arXiv:cond-mat/0403409), while its gaps are usually too narrow, and its spin splittings have had only one test against measurement (Sakano et al., arXiv:1205.3005)."}, "notes": ["The bands, and so the gap, were made self-consistent with spin–orbit coupling, with no atom moved.", "The crystal has an inversion, which with time reversal keeps every level twofold, so no band's spins are split.", "Coordinates of k are in the reciprocal axes of the conventional cell.", "The remaining notes are on the crystal's structure and ground state.", "The gap in r²SCAN is typically 20 to 30% too narrow, by our tests."], "values": {"r²SCAN_gap_without_the_coupling_eV": 6.95, "r²SCAN_gap_with_the_coupling_eV": 6.95, "valence_top_at": "near k = (0, 0.28, 0)", "conduction_bottom_at": "Γ", "valence_spin_splitting_meV": 0, "valence_spin_splitting_coefficient_α_eV_Å": 0, "conduction_spin_splitting_meV": 0, "conduction_spin_splitting_coefficient_α_eV_Å": 0}, "structure": {"cell": {"a": 16.26, "b": 7.025, "c": 9.581, "beta": 126.13}, "sites": [["Li", "4e", 0, 0.2065, 0.25], ["Y", "4e", 0, 0.7028, 0.25], ["P", "8f", 0.1372, 0.0531, 0.615], ["P", "8f", 0.1461, 0.3489, 0.1953], ["O", "8f", 0.0646, 0.0038, 0.4271], ["O", "8f", 0.0703, 0.4149, 0.2244], ["O", "8f", 0.1129, 0.2171, 0.683], ["O", "8f", 0.1279, 0.3833, 0.0261], ["O", "8f", 0.1567, 0.1245, 0.2338], ["O", "8f", 0.2449, 0.0792, 0.6477]], "relaxed_in": "r²SCAN", "starting_structure": "a calculated one from the Materials Project"}, "ground_state": {"method": "r²SCAN", "program": "dft", "energy_above_hull_meV_per_atom": 0, "magnetic_order": "none"}, "notes_on_the_results": {"notes": ["Without the coupling, neither edge is a threefold level that lies clear of the other bands, so no split-off energy is given."]}, "run_times": {"this_property": ["r²SCAN+SOC single point with band energies (36 atoms, 24 k-points, with a search for the band edges over many further k-points): 39 s on 16 vCPUs (AMD EPYC)."]}}